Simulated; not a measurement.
{"formula": "Ba8Ir2Au", "space_group": "C2/m", "property": "relaxed structure and formation energy", "method": {"name": "r²SCAN", "program": "our DFT code", "known_error": "On alloys and other crystals with few anions or none in our tests, it missed measured formation enthalpies by 0.05 eV per atom and volumes by 1.5% on average. Its competing phases and elements may have used any of our builds. Put on one zero, their energies agreed within 0.13 meV per atom in nine of ten, but about one magnetic run in fifty ended in another state."}, "notes": ["A learned potential took the relaxation's first steps, and DFT finished it. No distortion of lower symmetry was looked for, except any that an order of spins or orbitals brings, so the crystal may be unstable against one.", "The values with spin–orbit coupling rest on a further run, with no atom moved. All the others leave it out. In our tests on six compounds, our DFT code and VASP differed by 0.01 eV per atom on average in the coupling's effect on the formation energy.", "The hull is built from a list of measured and predicted phases of these elements, in the same method. Most of those were relaxed by a learned potential and then loosely by DFT, which in a few left the potential's cell as it was.", "In our tests the cohesive energies of 22 transition metals missed by 0.4 eV per atom on average, and a compound carries its elements' errors in proportion.", "The states at the Fermi level are averaged over about 0.1 eV.", "A label such as Ba1 counts that element's sites, in the structure's order.", "The formation energy is relative to bcc Ba, fcc Ir and fcc Au.", "Our list of phases has no other structure of this formula, so none was compared."], "structure": {"cell": {"a": 14.46, "b": 11.078, "c": 6.624, "beta": 91.88}, "sites": [["Ba", "4i", 0.184, 0, 0.7371], ["Ba", "4i", 0.3992, 0, 0.2521], ["Ba", "8j", 0.1103, 0.2333, 0.2385], ["Ir", "4i", 0.3834, 0, 0.7541], ["Au", "2a", 0, 0, 0]], "relaxed_in": "r²SCAN", "before_relaxation": {"source": "a calculated one from the Alexandria database", "space_group": "C2/m", "cell": {"a": 14.501, "b": 11.209, "c": 6.654, "beta": 92.36}, "sites": [["Ba", "4i", 0.1806, 0, 0.732], ["Ba", "4i", 0.3972, 0, 0.2508], ["Ba", "8j", 0.1115, 0.2323, 0.2391], ["Ir", "4i", 0.3845, 0, 0.7519], ["Au", "2a", 0, 0, 0]]}}, "values": {"formation_energy_eV_per_atom": -0.256, "energy_above_hull_meV_per_atom": 67, "cohesive_energy_eV_per_atom": 3.34, "band_gap_eV": 0.0, "states_at_fermi_level_per_eV_per_atom": 0.66, "unenhanced_sommerfeld_coefficient_mJ_per_K2_per_mol_of_atoms": 1.56, "density_g_per_cm3": 5.26, "volume_Å3_per_atom": 48.21, "magnetic_order": "none", "formation_energy_with_spin_orbit_eV_per_atom": -0.229, "band_gap_with_spin_orbit_eV": 0.0, "states_at_fermi_level_with_spin_orbit_per_eV_per_atom": 0.66, "dimensions_of_bonding": 3, "is_polar": false, "nearest_neighbours_Å": {"Ba–Ir": 2.88, "Ba–Au": 3.23}, "neighbours": {"Ba1": "1 Ir at 2.88 Å and 1 Au at 3.23 Å (Ir–Ba–Au 145°)", "Ba2": "3 Ir (1 at 3.14, 1 at 3.30 and 1 at 3.34 Å)", "Ba3": "1 Ir at 2.96 Å and 1 Au at 3.40 Å (Ir–Ba–Au 141°)", "Ir": "6 Ba at 2.88 to 3.34 Å [octahedron, uneven bonds, angles 83 to 94°]", "Au": "6 Ba (2 at 3.23 and 4 at 3.40 Å) [octahedron, angles 81 to 99°]"}, "lowest_mixture_of_other_formulas": [{"formula": "Ba4Ir", "space_group": "Cmmm", "share_of_atoms": 0.75, "formation_energy_eV_per_atom": -0.211, "structure_is_from": "OQMD"}, {"formula": "BaAu", "space_group": "Pnma", "share_of_atoms": 0.182, "formation_energy_eV_per_atom": -0.789, "structure_is_from": "the Materials Project"}, {"formula": "Ba8Ir7", "space_group": "P-6m2", "share_of_atoms": 0.068, "formation_energy_eV_per_atom": -0.312, "structure_is_from": "our own calculations"}], "energy_above_that_mixture_meV_per_atom": 67}, "notes_on_the_results": {"notes": ["No moments survive from a start with parallel spins."]}, "run_times": {"relaxation_and_ground_state": ["The learned potential PET-MAD, first guess at the structure, which DFT may not use (11 atoms): 11 s on 4 vCPUs (AMD EPYC).", "Our DFT code, r²SCAN single point, 2 runs (11 atoms): 23 s (72 k-points, light settings) and 27 s (24 k-points, spin-polarised) on 4 vCPUs.", "Our DFT code, r²SCAN single point (11 atoms, 72 k-points, spin-polarised, light settings): 16 s on 16 vCPUs (AMD EPYC).", "Our DFT code, r²SCAN relaxation, 2 runs (11 atoms): 18 s (192 k-points, 2 steps) and 29 s (90 k-points, 7 steps) on 16 vCPUs (AMD EPYC).", "Our DFT code, r²SCAN single point with band energies (11 atoms, 90 k-points, bands at 133 k-points): 34 s on 16 vCPUs (AMD EPYC).", "Our DFT code, r²SCAN single point with density of states (11 atoms, 45 k-points, 360-point k-mesh for the density of states): 16 s on 16 vCPUs (AMD EPYC).", "Our DFT code, r²SCAN+SOC single point with density of states (11 atoms, 45 k-points, 360-point k-mesh for the density of states): 57 s on 16 vCPUs (AMD EPYC).", "Together these used 49 vCPU-minutes."]}}